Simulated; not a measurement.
{"subject": "A step of wet etching: the In–O bond of In(OH)₂(H₂O)–OZn(OH)(H₂O)₂, attacked in water by F⁻, with 3 further water molecules", "context": "The cluster is a free molecule that stands for one site of an oxide of In, Ga, Zn or Sn, such as IGZO or ITO, with no lattice to hold it. A metal starts with at most four neighbours here, fewer than it has in many solids, and so may react far more easily than its film. Its levels include its uptake of water, which is taken to be fast, so they aren't like for like with a nonmetal's. It can take up only the case's own few waters, which it shares with any second metal, so it may still have too few. The etchant is met in ammonium fluoride and buffered HF. Clusters and etchants are crossed systematically, so this needn't be a workable etch, and one step's rate isn't a film's etch rate.", "cluster_smiles": "[OH][Zn](<-[OH2])(<-[OH2])[O:2][In:1]([OH])([OH])<-[OH2]", "etchant_smiles": "[F-:3]", "numbered_atoms": "1 is the centre, 2 leaves it, and 3 or an atom like it attacks. Protons on N, O, S and halogens are free to move, so the names are of the starting forms.", "total_charge": -1, "method": {"search": "A learned potential (OrbMol-v2), with a correction for the solvent that we fitted to DFT, searched at random for the complexes, intermediates and saddles, with protons passing directly or by way of the other molecules. It kept only paths on which the named etchant breaks the named bond, though a water may bind the centre too, and which leave the cluster's other bonds whole. So an attack by another of the molecules, on another bond or on a capping group may be faster. It also left out structures with a further bridge to a metal, which can be much lower. Most of that search ran on a quicker network that we taught to copy the potential, which then refined the lowest. A second search tried more of the waters on each metal, and other ways of sharing them and their protons, at the minima and saddles of the likelier paths, and a third did so again at those that then seemed to decide the barrier. DFT converged those that seemed clearly lower, and ωB97M-V chose among them. B3LYP-D4 binds each of a metal's ligands about 10 kJ/mol more weakly than ωB97M-V. That, and its liking for H₃O⁺, were then allowed for in choosing those forms, the paths and the side wells. All structures are closed shells, so no path by way of radicals, or of the solid's own electrons and holes, was searched.", "structures_and_vibrations": "B3LYP-D4 in PySCF, in a C-PCM continuum of water with SMD's radii (but at least 2 Å for metals), then converged the lowest candidates, followed each saddle downhill to both its ends by relaxations in short steps, and gave the vibrations, by differences of its forces. Its basis is def2-SVP on H to F, and def2-TZVP on heavier atoms without the main groups' f functions, with diffuse functions on N, chalcogens and halogens. Every structure, vibration and energy here is from DFT or beyond. ", "energies": "Final energies are single points by PySCF, in the def2-TZVPD basis with density fitting, in SMD's continuum of water at 25 °C, with SMD18's radii for Br and I and at least 2 Å for each metal. Elements past Kr have def2's scalar-relativistic core potentials, and there is no other relativity, no spin–orbit coupling and no counterpoise correction. The second continuum is C-PCM, with 1.2 times the van der Waals radii (1.32 Å for H, and at least 2.4 Å for metals) and no surface tensions. The values in a vacuum are on the same structures. There most ions with two or more negative charges don't bind their last electrons, which only the basis holds in. CCSD(T) is a composite estimate of its basis limit in a vacuum, with ωB97M-V's solvation energy added: Hartree–Fock in quadruple zeta, MP2's correlation extrapolated from triple and quadruple zeta (both by PySCF), and Psi4's DLPNO-CCSD(T) less its local MP2 in triple zeta, with its normal cut-offs, but for a tight one on pairs and looser ones on triples. The bases are jun-cc-pV(n+d)Z for H, B to F and Al to Cl, cc-pwCVnZ for the d block, and aug-cc-pwCVnZ less its highest diffuse shell for the heavier p block, with core potentials from Cu on. The d block's outer cores and the heavier p block's d shells are correlated, and other cores are frozen. On 14 small reactions of ours, the local approximation was 0.014 eV (0.6% of their mean size) from canonical CCSD(T) on average, and at most 0.04 eV (3%), and bound every complex a little too weakly.", "charges_and_bond_orders": "Charges, Wiberg's bond orders (both in intrinsic atomic orbitals) and frontier levels are ωB97M-V's in SMD. Atoms are numbered by their lines in that point's own structure, and angles are in degrees.", "free_energies": "A free energy adds to each method's energy the zero-point and thermal terms of a rigid rotor and harmonic oscillator, with Grimme's free-rotor entropy for soft modes, at 1 mol/L. Each state is the lowest arrangement that was found for it, with no symmetry number or entropy of conformers, so values are for one bond. Changes of conformer and of hydrogen bonds, the moves of protons away from an intermediate's centre or within the reactants' and products' complexes, and a metal's uptake of water are all taken to be fast.", "barriers_and_rates": "The barrier is the largest rise in free energy along the path, from the separate reactants, their complex, or any intermediate that is reached before that rise's top. B3LYP-D4, with estimated thermal terms, judges which minima off the path are so reached. But where such a minimum seemed deep enough to raise the barrier, and its way in lay within about 30 kJ/mol of that top, ωB97M-V at 25 °C settles it for all methods. Every method's barrier is along the path that is lowest by ωB97M-V, which needn't be its own lowest. Rates are Eyring's, with no tunnelling or recrossing. The continuum is that of pure water at 25 °C at every temperature, which is a rough stand-in for a hot or concentrated bath, and its own entropy is counted in the energy. Bringing molecules together costs a gas's entropy here, so a barrier from the separate reactants probably grows too fast with temperature, by roughly 15 kJ/mol in 100 K, and these rates give no reliable activation energy."}, "known_errors": "These calculations missed their check against measurements, in every method. On 31 measured rates of molecules in water, ωB97M-V's barriers are 13 kJ/mol (17%) off on average, which is over a hundredfold in rate. It orders 49 of 53 clearly different pairs of molecules' rates rightly, but its differences are about as far off as the measured ones are large. Against 19 etch rates of Si, Ge and their compounds, each taken as one site's barrier, it's 27 kJ/mol (30%) off, and orders only 16 of 21 clear pairs rightly, so it doesn't predict selectivities. Its 22 activation energies are 30 kJ/mol (51%) too low on average. No molecule tested an oxidation, fluoride's attack on Si, or any bond of Si or Ge but Si–O, and nothing tested HfO₂, ZrO₂, a low-k film or any III–V compound but AlN. For metals, ωB97M-V's barriers are 15 kJ/mol (29%) too low on average for eight exchanges on dissolved Al and Ga. Against nine etch rates of metals' oxides they are 44 (54%) too low, and order only 8 of 14 clear pairs rightly. In our own tests, three new searches in place of the one, with an earlier and less thorough way of following them up, moved 102 barriers by 4 kJ/mol (6%) on average, 13 of them by over 10, and by at most 26. Converging and vibrating the structures again in a triple-zeta basis on every atom moved 21 smaller cases' barriers by 1.2 kJ/mol (1.4%) on average, and by at most 4. The forces leave out the grid's response. Adding it, on a finer grid, moved 34 structures' free energies by 0.3 kJ/mol on average (0.4% of a typical barrier), and by at most 3.", "separate_reactants": {"about": "The zero of every level is the cluster alone at 1 mol/L, and the etchant together with its waters at 1 mol/L, each in the continuum. The cluster's form has OH(In) and OH(In)(Zn) in place of the named form's O(In)(Zn) and OH₂(In), since none was found that is clearly lower by ωB97M-V. Its metal has taken up no more water there, so the other levels include any that it then binds.", "cluster": {"centre": "In6", "centre's_charge": 1.64, "centre's_neighbours": [{"atoms": "In6–O5", "group": "OH(Zn), which leaves", "length_ang": 2.133, "bond_order": 0.43, "charge": -1.03, "hydrogen_bonds_accepted": 0}, {"atoms": "In6–O7", "group": "OH", "length_ang": 2.042, "bond_order": 0.64, "charge": -0.98, "hydrogen_bonds_accepted": 0, "angle_from_the_leaving_atom": 115}, {"atoms": "In6–O8", "group": "OH", "length_ang": 2.083, "bond_order": 0.52, "charge": -0.94, "hydrogen_bonds_accepted": 1, "angle_from_the_leaving_atom": 101}, {"atoms": "In6–O9", "group": "OH", "length_ang": 2.084, "bond_order": 0.51, "charge": -0.94, "hydrogen_bonds_accepted": 1, "angle_from_the_leaving_atom": 93}], "highest_filled_eV": -10.295, "lowest_empty_eV": 0.027}, "etchant_with_its_waters": {"molecules": "F⁻ + 3 H₂O", "highest_filled_eV": -11.043, "imaginary_modes_counted_as_real_per_cm": ["44i"]}}, "mechanism": "binding first: the metal takes a new group, beside its waters or in place of one, and the bond breaks afterwards", "lowest_path_found": [{"point": "the reactants' complex", "molecules": "InZnH₁₁O₈ + F⁻ + 2 H₂O", "free_energy_at_25_C_kJ_per_mol": {"ωB97M-V": 0.6, "PBE0-D3(BJ)": 0.6, "r²SCAN-D4": -15.8, "LC-ωPBE-D3(BJ)": 7.1, "ωB97M-V in C-PCM": -21.9}, "energy_without_thermal_terms_by_ωB97M-V_kJ_per_mol": -86.7, "centre": "In6", "centre's_charge": 1.56, "centre's_neighbours": [{"atoms": "In6–O5", "group": "OH(Zn), which leaves", "length_ang": 2.139, "bond_order": 0.44, "charge": -1.05, "hydrogen_bonds_accepted": 0}, {"atoms": "In6–O7", "group": "OH", "length_ang": 2.068, "bond_order": 0.59, "charge": -1.0, "hydrogen_bonds_accepted": 0, "angle_from_the_leaving_atom": 122}, {"atoms": "In6–O8", "group": "OH₂", "length_ang": 2.312, "bond_order": 0.26, "charge": -0.76, "hydrogen_bonds_accepted": 0, "angle_from_the_leaving_atom": 89}, {"atoms": "In6–O9", "group": "OH", "length_ang": 2.161, "bond_order": 0.42, "charge": -0.94, "hydrogen_bonds_accepted": 1, "angle_from_the_leaving_atom": 86}, {"atoms": "In6–O12", "group": "OH", "length_ang": 2.112, "bond_order": 0.47, "charge": -0.96, "hydrogen_bonds_accepted": 1, "angle_from_the_leaving_atom": 109}]}, {"point": "saddle 1", "what": "Between the two ends of its descents, In6–F10 forms.", "unstable_mode_per_cm": "81i", "that_mode_mostly_changes": ["In6–F10"], "free_energy_at_25_C_kJ_per_mol": {"ωB97M-V": 17.5, "PBE0-D3(BJ)": 31.3, "r²SCAN-D4": 5.2, "LC-ωPBE-D3(BJ)": 33.3, "ωB97M-V in C-PCM": 1.6}, "energy_without_thermal_terms_by_ωB97M-V_kJ_per_mol": -67.0, "centre": "In6", "centre's_charge": 1.53, "centre's_neighbours": [{"atoms": "In6–O5", "group": "OH(Zn), which leaves", "length_ang": 2.165, "bond_order": 0.41, "charge": -1.02, "hydrogen_bonds_accepted": 0}, {"atoms": "In6–O8", "group": "OH", "length_ang": 2.113, "bond_order": 0.48, "charge": -0.94, "hydrogen_bonds_accepted": 1, "angle_from_the_leaving_atom": 91}, {"atoms": "In6–O9", "group": "OH", "length_ang": 2.098, "bond_order": 0.54, "charge": -1.03, "hydrogen_bonds_accepted": 0, "angle_from_the_leaving_atom": 108}, {"atoms": "In6–F10", "group": "F", "length_ang": 2.736, "bond_order": 0.11, "charge": -0.68, "hydrogen_bonds_accepted": 3, "angle_from_the_leaving_atom": 93}, {"atoms": "In6–O11", "group": "OH", "length_ang": 2.113, "bond_order": 0.49, "charge": -0.96, "hydrogen_bonds_accepted": 1, "angle_from_the_leaving_atom": 88}, {"atoms": "In6–O13", "group": "OH₂", "length_ang": 2.375, "bond_order": 0.22, "charge": -0.75, "hydrogen_bonds_accepted": 0, "angle_from_the_leaving_atom": 152}]}, {"point": "intermediate 1", "what": "an intermediate with the bond whole, and a new group other than water on the metal", "molecules": "InZnH₁₁O₈F⁻ + 2 H₂O", "free_energy_at_25_C_kJ_per_mol": {"ωB97M-V": -9.5, "PBE0-D3(BJ)": -3.1, "r²SCAN-D4": -26.1, "LC-ωPBE-D3(BJ)": -1.1, "ωB97M-V in C-PCM": -37.3}, "energy_without_thermal_terms_by_ωB97M-V_kJ_per_mol": -84.2, "centre": "In6", "centre's_charge": 1.54, "centre's_neighbours": [{"atoms": "In6–O5", "group": "OH(Zn), which leaves", "length_ang": 2.241, "bond_order": 0.32, "charge": -0.99, "hydrogen_bonds_accepted": 1}, {"atoms": "In6–O7", "group": "OH₂", "length_ang": 2.35, "bond_order": 0.24, "charge": -0.76, "hydrogen_bonds_accepted": 0, "angle_from_the_leaving_atom": 87}, {"atoms": "In6–O8", "group": "OH", "length_ang": 2.172, "bond_order": 0.41, "charge": -0.93, "hydrogen_bonds_accepted": 1, "angle_from_the_leaving_atom": 92}, {"atoms": "In6–O9", "group": "OH", "length_ang": 2.142, "bond_order": 0.45, "charge": -0.96, "hydrogen_bonds_accepted": 1, "angle_from_the_leaving_atom": 87}, {"atoms": "In6–F10", "group": "F", "length_ang": 2.114, "bond_order": 0.4, "charge": -0.75, "hydrogen_bonds_accepted": 0, "angle_from_the_leaving_atom": 174}, {"atoms": "In6–O12", "group": "OH", "length_ang": 2.155, "bond_order": 0.42, "charge": -0.93, "hydrogen_bonds_accepted": 1, "angle_from_the_leaving_atom": 86}]}, {"point": "saddle 2", "what": "Between the two ends of its descents, H17 moves from O13 to O5 and H28 moves from O9 to O13.", "unstable_mode_per_cm": "855i", "that_mode_mostly_changes": ["O13–H28", "O9–H28", "O13–H17"], "free_energy_at_25_C_kJ_per_mol": {"ωB97M-V": 24.6, "PBE0-D3(BJ)": 20.8, "r²SCAN-D4": -4.8, "LC-ωPBE-D3(BJ)": 26.7, "ωB97M-V in C-PCM": -0.4}, "energy_without_thermal_terms_by_ωB97M-V_kJ_per_mol": -37.3, "centre": "In6", "centre's_charge": 1.57, "centre's_neighbours": [{"atoms": "In6–O5", "group": "OH₂(Zn), which leaves", "length_ang": 2.373, "bond_order": 0.23, "charge": -0.85, "hydrogen_bonds_accepted": 0}, {"atoms": "In6–O7", "group": "OH", "length_ang": 2.118, "bond_order": 0.47, "charge": -0.95, "hydrogen_bonds_accepted": 1, "angle_from_the_leaving_atom": 86}, {"atoms": "In6–O8", "group": "OH₂", "length_ang": 2.263, "bond_order": 0.29, "charge": -0.78, "hydrogen_bonds_accepted": 0, "angle_from_the_leaving_atom": 87}, {"atoms": "In6–O9", "group": "OH₂", "length_ang": 2.229, "bond_order": 0.33, "charge": -0.83, "hydrogen_bonds_accepted": 0, "angle_from_the_leaving_atom": 85}, {"atoms": "In6–F10", "group": "F", "length_ang": 2.099, "bond_order": 0.41, "charge": -0.74, "hydrogen_bonds_accepted": 0, "angle_from_the_leaving_atom": 179}, {"atoms": "In6–O12", "group": "OH", "length_ang": 2.128, "bond_order": 0.45, "charge": -0.93, "hydrogen_bonds_accepted": 1, "angle_from_the_leaving_atom": 87}], "other_changing_bonds": [{"atoms": "O5–H17", "length_ang": 1.106, "bond_order": 0.53}, {"atoms": "O9–H28", "length_ang": 1.162, "bond_order": 0.47}, {"atoms": "O13–H17", "length_ang": 1.353, "bond_order": 0.31}, {"atoms": "O13–H28", "length_ang": 1.272, "bond_order": 0.38}]}, {"point": "intermediate 2", "what": "an intermediate with the bond whole, and a new group other than water on the metal", "molecules": "InZnH₁₁O₈F⁻ + 2 H₂O", "free_energy_at_25_C_kJ_per_mol": {"ωB97M-V": 17.4, "PBE0-D3(BJ)": 19.8, "r²SCAN-D4": -1.5, "LC-ωPBE-D3(BJ)": 23.9, "ωB97M-V in C-PCM": -7.3}, "energy_without_thermal_terms_by_ωB97M-V_kJ_per_mol": -56.8, "centre": "In6", "centre's_charge": 1.55, "centre's_neighbours": [{"atoms": "In6–O5", "group": "OH₂(Zn), which leaves", "length_ang": 2.478, "bond_order": 0.18, "charge": -0.81, "hydrogen_bonds_accepted": 0}, {"atoms": "In6–O7", "group": "OH", "length_ang": 2.142, "bond_order": 0.45, "charge": -0.96, "hydrogen_bonds_accepted": 1, "angle_from_the_leaving_atom": 87}, {"atoms": "In6–O8", "group": "OH₂", "length_ang": 2.279, "bond_order": 0.28, "charge": -0.77, "hydrogen_bonds_accepted": 0, "angle_from_the_leaving_atom": 82}, {"atoms": "In6–O9", "group": "OH", "length_ang": 2.13, "bond_order": 0.46, "charge": -0.95, "hydrogen_bonds_accepted": 1, "angle_from_the_leaving_atom": 85}, {"atoms": "In6–F10", "group": "F", "length_ang": 2.105, "bond_order": 0.4, "charge": -0.75, "hydrogen_bonds_accepted": 0, "angle_from_the_leaving_atom": 174}, {"atoms": "In6–O11", "group": "OH", "length_ang": 2.136, "bond_order": 0.44, "charge": -0.92, "hydrogen_bonds_accepted": 1, "angle_from_the_leaving_atom": 86}]}, {"point": "saddle 3", "what": "Between the two ends of its descents, In6–O5 breaks.", "unstable_mode_per_cm": "74i", "that_mode_mostly_changes": ["O5–In6"], "free_energy_at_25_C_kJ_per_mol": {"ωB97M-V": 26.1, "PBE0-D3(BJ)": 24.8, "r²SCAN-D4": 6.3, "LC-ωPBE-D3(BJ)": 29.6, "ωB97M-V in C-PCM": -1.5}, "energy_without_thermal_terms_by_ωB97M-V_kJ_per_mol": -47.5, "centre": "In6", "centre's_charge": 1.54, "centre's_neighbours": [{"atoms": "In6–O5", "group": "OH₂(Zn), which leaves", "length_ang": 3.167, "bond_order": 0.06, "charge": -0.85, "hydrogen_bonds_accepted": 0}, {"atoms": "In6–O7", "group": "OH", "length_ang": 2.134, "bond_order": 0.46, "charge": -0.95, "hydrogen_bonds_accepted": 1, "angle_from_the_leaving_atom": 82}, {"atoms": "In6–O8", "group": "OH", "length_ang": 2.148, "bond_order": 0.43, "charge": -0.92, "hydrogen_bonds_accepted": 1, "angle_from_the_leaving_atom": 77}, {"atoms": "In6–O9", "group": "OH", "length_ang": 2.137, "bond_order": 0.45, "charge": -0.95, "hydrogen_bonds_accepted": 1, "angle_from_the_leaving_atom": 79}, {"atoms": "In6–F10", "group": "F", "length_ang": 2.093, "bond_order": 0.41, "charge": -0.74, "hydrogen_bonds_accepted": 0, "angle_from_the_leaving_atom": 176}, {"atoms": "In6–O11", "group": "OH", "length_ang": 2.158, "bond_order": 0.42, "charge": -0.92, "hydrogen_bonds_accepted": 1, "angle_from_the_leaving_atom": 86}]}, {"point": "the products' complex", "molecules": "InH₄O₄F²⁻ + ZnH₇O₄⁺ + 2 H₂O", "free_energy_at_25_C_kJ_per_mol": {"ωB97M-V": 5.9, "PBE0-D3(BJ)": 5.8, "r²SCAN-D4": -10.8, "LC-ωPBE-D3(BJ)": 11.5, "ωB97M-V in C-PCM": -12.1}, "energy_without_thermal_terms_by_ωB97M-V_kJ_per_mol": -73.6, "centre": "In6", "centre's_charge": 1.56, "centre's_neighbours": [{"atoms": "In6–O5", "group": "OH₂(Zn), which leaves", "length_ang": 3.864, "bond_order": 0, "charge": -0.88, "hydrogen_bonds_accepted": 0}, {"atoms": "In6–O7", "group": "OH", "length_ang": 2.152, "bond_order": 0.43, "charge": -0.95, "hydrogen_bonds_accepted": 1}, {"atoms": "In6–O8", "group": "OH", "length_ang": 2.084, "bond_order": 0.56, "charge": -1.01, "hydrogen_bonds_accepted": 0}, {"atoms": "In6–O9", "group": "OH", "length_ang": 2.127, "bond_order": 0.45, "charge": -0.92, "hydrogen_bonds_accepted": 1}, {"atoms": "In6–F10", "group": "F", "length_ang": 2.167, "bond_order": 0.33, "charge": -0.7, "hydrogen_bonds_accepted": 1}, {"atoms": "In6–O12", "group": "OH", "length_ang": 2.135, "bond_order": 0.42, "charge": -0.89, "hydrogen_bonds_accepted": 2}]}], "barrier": {"at_25_C_kJ_per_mol": {"ωB97M-V": 35.6, "PBE0-D3(BJ)": 31.3, "r²SCAN-D4": 32.3, "LC-ωPBE-D3(BJ)": 33.3, "ωB97M-V in C-PCM": 36.9}, "range_over_the_methods_kJ_per_mol": 5.6, "that_range_as_percent_of_ωB97M-V's_barrier": 16, "by_ωB97M-V_it_runs": "from intermediate 1 to saddle 3", "its_parts_by_ωB97M-V_kJ_per_mol": {"energy_in_a_vacuum": 41.3, "the_continuum": -4.6, "zero_point_energy": -3.9, "thermal_enthalpy": -2.7, "minus_T_times_entropy": 5.5}, "the_same_rise_by_the_structures'_B3LYP-D4_kJ_per_mol": 27.9}, "rates": [{"celsius": 25, "barrier_by_ωB97M-V_kJ_per_mol": 35.6, "log10_of_the_rate_per_second_with_1_mol_per_L_of_etchant": {"ωB97M-V": 6.6, "PBE0-D3(BJ)": 7.3, "r²SCAN-D4": 7.1, "LC-ωPBE-D3(BJ)": 7.0, "ωB97M-V in C-PCM": 6.3}}, {"celsius": 80, "barrier_by_ωB97M-V_kJ_per_mol": 39.1, "log10_of_the_rate_per_second_with_1_mol_per_L_of_etchant": {"ωB97M-V": 7.1, "PBE0-D3(BJ)": 6.4, "r²SCAN-D4": 7.9, "LC-ωPBE-D3(BJ)": 6.1, "ωB97M-V in C-PCM": 7.3}}], "net_reaction": {"about": "That bond's reaction with the neutral reagent, between separate molecules in the continuum with no explicit water, each at 1 mol/L but for water, which is pure. The form of [OH][Zn](<-[OH2])(<-[OH2])[O][In]([OH])([OH])<-[OH2] that is used has OH(In) and OH(In)(Zn) in place of the named form's O(In)(Zn) and OH₂(In), since none was found that is clearly lower by ωB97M-V. Against eight measured equilibria, ωB97M-V's net reactions are 28 kJ/mol (109%) too favourable for the four in which HF replaces a borate's OH, and 6 (47%) off on average for the rest. Against the NBS tables (Wagman et al., J. Phys. Chem. Ref. Data 11, Suppl. 2, 1982), ωB97M-V in SMD hydrates a lone HF 14 kJ/mol (43%) too weakly, and a water 4 kJ/mol (16%) too strongly, which by itself makes the side with HF too high.", "smiles": "F + [OH][Zn](<-[OH2])(<-[OH2])[O][In]([OH])([OH])<-[OH2] >> [OH][In]([OH])(<-[OH2])[F] + [OH][Zn]([OH])(<-[OH2])<-[OH2]", "free_energy_at_25_C_kJ_per_mol": {"ωB97M-V": 15.8, "PBE0-D3(BJ)": 24.1, "r²SCAN-D4": 21.6, "LC-ωPBE-D3(BJ)": 17.4, "CCSD(T)": 15.1, "ωB97M-V in C-PCM": 39.4}, "energy_without_thermal_terms_by_ωB97M-V_kJ_per_mol": 47.6}, "other_saddles_or_held_points": {"about": "These are the structures' own B3LYP-D4 energies, with no thermal terms, above the reactants' complex. None is on the paths above.", "list": [{"between": ["the products' complex", "intermediate 1"], "is_a_saddle": true, "energy_kJ_per_mol": 30.3, "changing_bonds_ang": ["O–In 3.11"]}]}, "starts_in_the_search": 11312, "series": ["In(OH)₂(H₂O) bound to a metal through O, in which what changes is the group that leaves", "In(OH)₂(H₂O)–OZn(OH)(H₂O)₂ with each etchant"], "structures_ang": {"the separate cluster": ["O -0.963 1.696 3.061", "Zn -0.475 0.694 1.532", "O 1.407 -0.132 1.733", "O -1.546 -1.022 1.121", "O -0.326 1.356 -0.344", "In 0.447 -0.054 -1.745", "O 0.834 0.687 -3.608", "O 2.078 -0.802 -0.687", "O -1.106 -1.399 -1.400", "H -1.782 2.187 2.902", "H 1.758 -0.433 0.825", "H 1.451 -0.904 2.319", "H 0.118 2.216 -0.406", "H -2.498 -0.946 1.291", "H -0.008 0.839 -4.066", "H 2.913 -0.426 -1.006", "H -1.442 -1.255 0.132", "H -0.860 -2.301 -1.656"], "the reactants' complex": ["O -2.505 -1.923 0.545", "Zn -0.701 -1.295 0.530", "O 0.534 -2.040 1.989", "O 0.347 -1.609 -1.216", "O -0.302 0.629 0.832", "In 1.790 1.019 0.625", "O 2.613 2.862 1.073", "O 1.365 1.914 -1.464", "O 2.018 -0.043 2.493", "F -0.245 0.394 -2.705", "O -4.033 -0.175 -0.689", "O 2.658 -0.519 -0.535", "O -1.993 1.651 -1.164", "H -2.574 -2.803 0.147", "H 1.064 -2.800 1.702", "H 1.208 -1.288 2.247", "H 1.292 -1.328 -1.000", "H 0.054 -0.891 -1.858", "H 2.830 2.879 2.017", "H 0.733 1.325 -1.995", "H -0.854 1.131 0.189", "H 2.948 -0.254 2.659", "H -4.680 0.136 -0.039", "H -3.485 -0.872 -0.207", "H 3.160 -1.102 0.054", "H 0.931 2.780 -1.405", "H -1.419 1.175 -1.816", "H -2.756 1.046 -1.010"], "saddle 1": ["O 0.943 2.935 2.642", "Zn 0.412 1.524 1.439", "O -0.802 2.793 0.064", "O -1.357 0.465 1.843", "O 1.339 0.809 -0.181", "In 0.881 -1.142 -0.998", "O -1.913 1.099 -1.697", "O 0.975 -2.006 0.928", "O 2.651 -1.929 -1.804", "F -1.719 -1.047 -0.149", "O 0.182 -0.173 -2.741", "O 1.376 -0.075 2.617", "O -0.624 -2.911 -1.494", "H 0.658 3.791 2.293", "H -1.247 2.204 -0.613", "H -1.523 3.253 0.520", "H -1.531 -0.180 1.085", "H -1.254 -0.084 2.635", "H -2.056 0.341 -1.081", "H 0.110 -2.380 1.154", "H 3.057 -2.527 -1.158", "H 1.267 -0.874 1.995", "H -1.139 0.741 -2.219", "H -1.342 -2.394 -1.042", "H -0.105 -0.827 -3.395", "H 2.331 0.071 2.691", "H -0.863 -2.936 -2.435", "H 1.291 1.458 -0.898"], "intermediate 1": ["O 1.122 0.095 4.092", "Zn 0.655 0.689 2.345", "O 2.227 -1.756 -0.099", "O 2.073 1.736 1.296", "O 0.072 -0.492 0.859", "In -0.681 0.468 -1.020", "O 0.561 -1.145 -2.193", "O -1.776 1.985 0.083", "O -2.273 -0.964 -0.972", "F -1.245 1.227 -2.911", "O -0.771 2.150 2.364", "O 1.183 1.549 -1.037", "O -1.466 -2.960 -2.434", "H 1.559 -0.767 4.049", "H 2.231 -2.683 0.180", "H 1.246 -1.489 -1.568", "H -0.585 -1.142 1.152", "H 1.754 1.691 0.292", "H -0.048 -1.904 -2.374", "H -1.707 2.839 -0.368", "H -3.097 -0.538 -1.252", "H 1.456 -1.339 0.377", "H -1.240 2.123 1.413", "H -1.465 2.015 3.026", "H 1.047 2.427 -1.421", "H 2.951 1.327 1.327", "H -1.886 -2.931 -3.306", "H -1.898 -2.214 -1.899"], "saddle 2": ["O -0.477 -2.182 1.776", "Zn -1.689 -1.339 0.502", "O -0.518 2.186 2.122", "O -1.201 -2.128 -1.332", "O -0.728 0.442 0.071", "In 1.592 0.361 -0.424", "O 1.806 1.947 0.964", "O 1.758 -1.152 1.250", "O 1.073 1.767 -2.075", "F 3.647 0.269 -0.838", "O -3.584 -1.152 0.667", "O 1.129 -1.258 -1.725", "O -1.347 1.687 -1.943", "H -0.741 -2.021 2.693", "H -0.519 1.730 2.977", "H 0.438 2.143 1.793", "H -1.121 0.973 -0.816", "H -1.185 -3.096 -1.354", "H 2.553 1.759 1.551", "H 2.347 -1.883 1.007", "H 1.368 2.668 -1.876", "H -0.811 1.066 0.841", "H 0.839 -1.594 1.504", "H -3.859 -1.294 1.584", "H 1.240 -0.974 -2.644", "H -0.231 -1.805 -1.546", "H -1.691 1.094 -2.627", "H -0.089 1.785 -2.102"], "intermediate 2": ["O 1.284 0.759 3.558", "Zn 0.569 1.187 1.840", "O -1.005 2.227 1.385", "O 2.112 1.777 0.630", "O 0.053 -0.501 0.709", "In -0.352 -0.195 -1.717", "O 0.886 -1.915 -2.027", "O -1.607 1.559 -0.981", "O -2.126 -1.326 -1.387", "F -0.809 0.260 -3.720", "O 1.312 1.143 -1.663", "O 1.833 -2.410 0.346", "O -2.304 -1.580 1.189", "H 0.576 0.698 4.214", "H -1.376 1.866 -0.013", "H -0.862 3.179 1.486", "H -0.803 -0.911 1.037", "H 2.945 1.314 0.810", "H 1.587 -1.686 -2.655", "H -2.549 1.326 -0.970", "H -2.033 -2.192 -1.812", "H 0.750 -1.224 0.732", "H 1.826 1.520 -0.346", "H 1.086 1.959 -2.134", "H 2.745 -2.092 0.414", "H 1.568 -2.279 -0.626", "H -2.357 -1.522 0.176", "H -2.949 -0.938 1.522"], "saddle 3": ["O 1.027 1.326 3.774", "Zn 0.724 1.072 1.914", "O -0.627 2.385 1.175", "O 2.290 1.222 0.637", "O 0.025 -0.647 1.163", "In -0.330 0.034 -1.909", "O 1.107 -1.532 -2.099", "O -1.591 1.485 -0.950", "O -1.880 -1.410 -1.628", "F -0.708 0.490 -3.917", "O 1.306 1.419 -1.650", "O 1.552 -2.585 0.229", "O -2.481 -1.478 0.896", "H 1.610 0.635 4.119", "H -1.346 2.602 1.787", "H -1.073 2.012 0.291", "H -0.931 -0.930 1.170", "H 1.909 1.330 -0.346", "H 1.942 -1.152 -2.408", "H -2.458 1.089 -0.777", "H -1.575 -2.279 -1.926", "H 0.595 -1.424 0.898", "H 2.871 1.981 0.802", "H 0.964 2.323 -1.725", "H 1.144 -3.464 0.248", "H 1.406 -2.236 -0.716", "H -2.322 -1.476 -0.108", "H -3.150 -0.795 1.054"], "the products' complex": ["O -2.815 -0.261 2.985", "Zn -1.643 -0.289 1.480", "O -0.916 -2.060 0.837", "O 0.041 0.835 1.653", "O -2.607 0.357 -0.178", "In 0.913 0.042 -1.738", "O 0.006 -1.899 -1.536", "O 2.128 -0.214 -3.413", "O -1.018 0.875 -2.052", "F 1.564 2.101 -1.566", "O 0.050 3.165 0.275", "O 1.859 -0.284 0.148", "O 1.627 -2.356 1.789", "H -2.332 -0.487 3.793", "H -0.608 -2.003 -0.150", "H -0.076 -2.282 1.311", "H -0.035 1.736 1.239", "H 0.793 0.399 1.133", "H -0.680 -2.012 -2.210", "H 2.056 -1.132 -3.714", "H -3.170 1.132 -0.028", "H -1.955 0.604 -0.964", "H -0.931 1.837 -2.130", "H 0.660 2.831 -0.440", "H 0.530 3.887 0.707", "H 2.675 0.234 0.205", "H 1.826 -1.616 1.145", "H 2.057 -3.141 1.419"]}, "run_times": ["search by a learned potential (OrbMol-v2) plus a model of solvation (28 atoms): 669 s on 32 vCPUs (AMD EPYC).", "convergence of saddles, with the descents to their ends, by B3LYP-D4 in C-PCM water, in PySCF, 10 runs (28 atoms): 571 to 1,146 s each on 16 vCPUs (AMD EPYC, Intel Xeon).", "relaxation of the lowest candidates by B3LYP-D4 in C-PCM water, in PySCF, 7 runs (28 atoms): 319 to 579 s each on 16 vCPUs (AMD EPYC).", "search by a learned potential (OrbMol-v2) plus a model of solvation, 8 runs (10 to 28 atoms): 84 to 1,648 s each on 16 vCPUs (AMD EPYC, Intel Xeon).", "vibrations by B3LYP-D4 in C-PCM water, in PySCF, 8 runs (28 atoms): 628 to 1,204 s each on 32 vCPUs (AMD EPYC, Intel Xeon).", "def2-TZVPD single points in PySCF, in four functionals in SMD water, and in ωB97M-V also in C-PCM and a vacuum, 15 runs (28 atoms): 708 to 1,448 s each on 8 vCPUs (AMD EPYC, Intel Xeon).", "relaxation of the lowest candidates by B3LYP-D4 in C-PCM water, in PySCF (18 atoms): 431 s on 8 vCPUs (AMD EPYC).", "vibrations by B3LYP-D4 in C-PCM water, in PySCF (18 atoms): 409 s on 16 vCPUs (AMD EPYC).", "relaxation of the lowest candidates by B3LYP-D4 in C-PCM water, in PySCF, 5 runs (2 to 11 atoms): 12 to 191 s each on 4 vCPUs (AMD EPYC, Intel Xeon).", "vibrations by B3LYP-D4 in C-PCM water, in PySCF, 4 runs (2 to 11 atoms): 7 to 200 s each on 4 vCPUs (AMD EPYC, Intel Xeon).", "search by a learned potential (OrbMol-v2) plus a model of solvation, 2 runs (2 to 9 atoms): 11 to 129 s each on 4 vCPUs (AMD EPYC).", "def2-TZVPD single points in PySCF, in four functionals in SMD water, and in ωB97M-V also in C-PCM and a vacuum, 5 runs (2 to 18 atoms): 11 to 536 s each on 4 vCPUs (AMD EPYC, Intel Xeon)."]}